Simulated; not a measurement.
{"series": "The ions of W(CO)4L (L neutral), in the gas", "what_changes": "the ligand L", "about": "These values are gathered from the members' own records, and the series may have further members that aren't given here. A pair of members is compared in the methods that have both. The methods disagree on it if two put it in opposite orders, each by more than any stated margin, and it's otherwise too close to tell if one is within that margin. Signs are counted likewise. A percentage is null where the mean size is within the margin. Agreement between methods doesn't show that they're right.", "quantities": [{"quantity": "the vertical ionisation energy, in eV", "methods_and_checks": ["Single points in PySCF, in a triple-zeta basis with diffuse functions (quadruple zeta for CCSD(T)), on ωB97X-D3(BJ) structures, with a shared spin–orbit shift and, unless the value is vertical, zero-point energy. A member may never have been made. The check that follows covers only the members that are marked as within it. On 24 measured vertical ionisation energies of transition metals' compounds (d⁰ and d¹⁰ halides and oxides, metallocenes and two carbonyls), ωB97M-V is off by a mean of 0.22 eV (2.3%), which passes the limit of 5% that was set beforehand, as do its trends."], "members": [{"member": "W(C2H4)(CO)4 (L = C2H4, ethylene)", "ωB97M-V": 7.75, "PBE0-D3(BJ)": 7.95, "r²SCAN-D4": 8.02, "B2GP-PLYP-D3(BJ)": 8.02}, {"member": "W(vtms)(CO)4 (L = vtms, vinyltrimethylsilane)", "note": "W(vtms)(CO)4 has 1 further W–H contact at a bonding distance (2.14 Å).", "ωB97M-V": 7.29, "PBE0-D3(BJ)": 7.51, "r²SCAN-D4": 7.56, "B2GP-PLYP-D3(BJ)": 7.62}, {"member": "W(C2Me2)(CO)4 (L = C2Me2, 2-butyne)", "ωB97M-V": 7.44, "PBE0-D3(BJ)": 7.59, "r²SCAN-D4": 7.61, "B2GP-PLYP-D3(BJ)": 7.62}, {"member": "W(CO)5 (L = CO, carbonyl)", "note": "ωB97M-V lies 0.34 eV outside the other functionals' range for this value, so the main value is unsure. In smaller compounds of transition metals where it did so, CCSD(T) usually lay towards the others.", "ωB97M-V": 8.08, "PBE0-D3(BJ)": 8.42, "r²SCAN-D4": 8.53, "B2GP-PLYP-D3(BJ)": 8.45}, {"member": "W(CO)4(N2) (L = N2, dinitrogen)", "note": "ωB97M-V lies 0.37 eV outside the other functionals' range for this value, so the main value is unsure. In smaller compounds of transition metals where it did so, CCSD(T) usually lay towards the others.", "ωB97M-V": 7.86, "PBE0-D3(BJ)": 8.23, "r²SCAN-D4": 8.37, "B2GP-PLYP-D3(BJ)": 8.27}, {"member": "W(CO)4(CNMe) (L = CNMe, methyl isocyanide)", "note": "ωB97M-V lies 0.32 eV outside the other functionals' range for this value, so the main value is unsure. In smaller compounds of transition metals where it did so, CCSD(T) usually lay towards the others.", "ωB97M-V": 7.23, "PBE0-D3(BJ)": 7.55, "r²SCAN-D4": 7.64, "B2GP-PLYP-D3(BJ)": 7.59}, {"member": "W(CO)4(PF3) (L = PF3, trifluorophosphine)", "note": "ωB97M-V lies 0.32 eV outside the other functionals' range for this value, so the main value is unsure. In smaller compounds of transition metals where it did so, CCSD(T) usually lay towards the others.", "ωB97M-V": 8.23, "PBE0-D3(BJ)": 8.54, "r²SCAN-D4": 8.63, "B2GP-PLYP-D3(BJ)": 8.6}, {"member": "W(CO)4(PH3) (L = PH3, phosphine)", "ωB97M-V": 7.57, "PBE0-D3(BJ)": 7.85, "r²SCAN-D4": 7.95, "B2GP-PLYP-D3(BJ)": 7.93}, {"member": "W(CO)4(PMe3) (L = PMe3, trimethylphosphine)", "ωB97M-V": 7.2, "PBE0-D3(BJ)": 7.45, "r²SCAN-D4": 7.54, "B2GP-PLYP-D3(BJ)": 7.57}, {"member": "W(CO)4(NH3) (L = NH3, ammine)", "ωB97M-V": 7.29, "PBE0-D3(BJ)": 7.55, "r²SCAN-D4": 7.62, "B2GP-PLYP-D3(BJ)": 7.65}, {"member": "W(CO)4(NMe3) (L = NMe3, trimethylamine)", "ωB97M-V": 7.12, "PBE0-D3(BJ)": 7.35, "r²SCAN-D4": 7.42, "B2GP-PLYP-D3(BJ)": 7.47}, {"member": "W(CO)4(py) (L = py, pyridine)", "ωB97M-V": 6.99, "PBE0-D3(BJ)": 7.25, "r²SCAN-D4": 7.34, "B2GP-PLYP-D3(BJ)": 7.36}, {"member": "W(CO)4(NCMe) (L = NCMe, acetonitrile)", "note": "W(CO)4(NCMe) has 1 further W–C contact at a bonding distance (2.12 Å).", "ωB97M-V": 7.74, "PBE0-D3(BJ)": 7.94, "r²SCAN-D4": 7.98, "B2GP-PLYP-D3(BJ)": 7.98}, {"member": "W(CO)4(OH2) (L = OH2, aqua)", "ωB97M-V": 7.35, "PBE0-D3(BJ)": 7.61, "r²SCAN-D4": 7.68, "B2GP-PLYP-D3(BJ)": 7.71}, {"member": "W(CO)4(thf) (L = thf, tetrahydrofuran)", "ωB97M-V": 7.05, "PBE0-D3(BJ)": 7.29, "r²SCAN-D4": 7.36, "B2GP-PLYP-D3(BJ)": 7.4}, {"member": "W(CO)4(SMe2) (L = SMe2, dimethyl sulfide)", "ωB97M-V": 7.24, "PBE0-D3(BJ)": 7.49, "r²SCAN-D4": 7.56, "B2GP-PLYP-D3(BJ)": 7.6}], "agreement": {"margin": 0.05, "all methods": {"on_each_member's_sign": {"agree": 16, "disagree": 0}, "on_each_pair's_order": {"agree": 101, "disagree": 2, "too_close_to_tell": 17}}, "PBE0-D3(BJ) against ωB97M-V": {"on_each_member's_sign": {"agree": 16, "disagree": 0}, "on_each_pair's_order": {"agree": 107, "disagree": 0, "too_close_to_tell": 13}, "mean_difference": 0.259, "mean_absolute_difference_as_percent_of_the_mean_size": 3.5, "mean_absolute_difference_in_changes_between_members_as_percent_of_their_mean_size": 15.2}, "r²SCAN-D4 against ωB97M-V": {"on_each_member's_sign": {"agree": 16, "disagree": 0}, "on_each_pair's_order": {"agree": 102, "disagree": 2, "too_close_to_tell": 16}, "mean_difference": 0.336, "mean_absolute_difference_as_percent_of_the_mean_size": 4.5, "mean_absolute_difference_in_changes_between_members_as_percent_of_their_mean_size": 22.4}, "B2GP-PLYP-D3(BJ) against ωB97M-V": {"on_each_member's_sign": {"agree": 16, "disagree": 0}, "on_each_pair's_order": {"agree": 103, "disagree": 1, "too_close_to_tell": 16}, "mean_difference": 0.338, "mean_absolute_difference_as_percent_of_the_mean_size": 4.5, "mean_absolute_difference_in_changes_between_members_as_percent_of_their_mean_size": 13.4}}}, {"quantity": "the adiabatic ionisation energy, in eV", "methods_and_checks": ["Single points in PySCF, in a triple-zeta basis with diffuse functions (quadruple zeta for CCSD(T)), on ωB97X-D3(BJ) structures, with a shared spin–orbit shift and, unless the value is vertical, zero-point energy. A member may never have been made. Each ion has the lowest form that any start reached. Other isomers weren't searched for, and may lie lower. The check that follows covers only the members that are marked as within it. On 23 measured adiabatic ionisation energies of transition metals' compounds (small oxides, carbonyls, Cp compounds and three monofluorides), ωB97M-V is off by a mean of 0.22 eV (2.9%), which passes the limit of 5% that was set beforehand, as do its trends."], "members": [{"member": "W(C2H4)(CO)4 (L = C2H4, ethylene)", "ωB97M-V": 7.54, "PBE0-D3(BJ)": 7.84, "r²SCAN-D4": 7.97, "B2GP-PLYP-D3(BJ)": 7.91}, {"member": "W(vtms)(CO)4 (L = vtms, vinyltrimethylsilane)", "note": "W(vtms)(CO)4 has 1 further W–H contact at a bonding distance (2.14 Å).", "ωB97M-V": 7.01, "PBE0-D3(BJ)": 7.28, "r²SCAN-D4": 7.41, "B2GP-PLYP-D3(BJ)": 7.4}, {"member": "W(C2Me2)(CO)4 (L = C2Me2, 2-butyne)", "ωB97M-V": 7.18, "PBE0-D3(BJ)": 7.42, "r²SCAN-D4": 7.5, "B2GP-PLYP-D3(BJ)": 7.44}, {"member": "W(CO)5 (L = CO, carbonyl)", "note": "ωB97M-V lies 0.45 eV outside the other functionals' range for this value, so the main value is unsure. In smaller compounds of transition metals where it did so, CCSD(T) usually lay towards the others.", "ωB97M-V": 7.9, "PBE0-D3(BJ)": 8.35, "r²SCAN-D4": 8.53, "B2GP-PLYP-D3(BJ)": 8.39}, {"member": "W(CO)4(N2) (L = N2, dinitrogen)", "note": "ωB97M-V lies 0.46 eV outside the other functionals' range for this value, so the main value is unsure. In smaller compounds of transition metals where it did so, CCSD(T) usually lay towards the others.", "ωB97M-V": 7.7, "PBE0-D3(BJ)": 8.16, "r²SCAN-D4": 8.35, "B2GP-PLYP-D3(BJ)": 8.21}, {"member": "W(CO)4(CNMe) (L = CNMe, methyl isocyanide)", "note": "ωB97M-V lies 0.42 eV outside the other functionals' range for this value, so the main value is unsure. In smaller compounds of transition metals where it did so, CCSD(T) usually lay towards the others.", "ωB97M-V": 7.04, "PBE0-D3(BJ)": 7.45, "r²SCAN-D4": 7.61, "B2GP-PLYP-D3(BJ)": 7.51}, {"member": "W(CO)4(PF3) (L = PF3, trifluorophosphine)", "note": "ωB97M-V lies 0.38 eV outside the other functionals' range for this value, so the main value is unsure. In smaller compounds of transition metals where it did so, CCSD(T) usually lay towards the others.", "ωB97M-V": 7.97, "PBE0-D3(BJ)": 8.35, "r²SCAN-D4": 8.48, "B2GP-PLYP-D3(BJ)": 8.43}, {"member": "W(CO)4(PH3) (L = PH3, phosphine)", "note": "ωB97M-V lies 0.36 eV outside the other functionals' range for this value, so the main value is unsure. In smaller compounds of transition metals where it did so, CCSD(T) usually lay towards the others.", "ωB97M-V": 7.36, "PBE0-D3(BJ)": 7.72, "r²SCAN-D4": 7.87, "B2GP-PLYP-D3(BJ)": 7.81}, {"member": "W(CO)4(PMe3) (L = PMe3, trimethylphosphine)", "note": "ωB97M-V lies 0.32 eV outside the other functionals' range for this value, so the main value is unsure. In smaller compounds of transition metals where it did so, CCSD(T) usually lay towards the others.", "ωB97M-V": 6.97, "PBE0-D3(BJ)": 7.28, "r²SCAN-D4": 7.42, "B2GP-PLYP-D3(BJ)": 7.41}, {"member": "W(CO)4(NH3) (L = NH3, ammine)", "note": "ωB97M-V lies 0.35 eV outside the other functionals' range for this value, so the main value is unsure. In smaller compounds of transition metals where it did so, CCSD(T) usually lay towards the others.", "ωB97M-V": 7.06, "PBE0-D3(BJ)": 7.41, "r²SCAN-D4": 7.54, "B2GP-PLYP-D3(BJ)": 7.52}, {"member": "W(CO)4(NMe3) (L = NMe3, trimethylamine)", "note": "W(CO)4(NMe3)⁺ has 1 new W–H contact at a bonding distance (2.14 Å). So this value isn't comparable with an intact ion's. ωB97M-V lies 0.32 eV outside the other functionals' range for this value, so the main value is unsure. In smaller compounds of transition metals where it did so, CCSD(T) usually lay towards the others.", "ωB97M-V": 6.8, "PBE0-D3(BJ)": 7.11, "r²SCAN-D4": 7.25, "B2GP-PLYP-D3(BJ)": 7.24}, {"member": "W(CO)4(py) (L = py, pyridine)", "note": "ωB97M-V lies 0.32 eV outside the other functionals' range for this value, so the main value is unsure. In smaller compounds of transition metals where it did so, CCSD(T) usually lay towards the others.", "ωB97M-V": 6.74, "PBE0-D3(BJ)": 7.07, "r²SCAN-D4": 7.2, "B2GP-PLYP-D3(BJ)": 7.18}, {"member": "W(CO)4(NCMe) (L = NCMe, acetonitrile)", "note": "W(CO)4(NCMe) has 1 further W–C contact at a bonding distance (2.12 Å).", "ωB97M-V": 6.93, "PBE0-D3(BJ)": 7.22, "r²SCAN-D4": 7.35, "B2GP-PLYP-D3(BJ)": 7.24}, {"member": "W(CO)4(OH2) (L = OH2, aqua)", "note": "ωB97M-V lies 0.35 eV outside the other functionals' range for this value, so the main value is unsure. In smaller compounds of transition metals where it did so, CCSD(T) usually lay towards the others.", "ωB97M-V": 7.13, "PBE0-D3(BJ)": 7.48, "r²SCAN-D4": 7.61, "B2GP-PLYP-D3(BJ)": 7.59}, {"member": "W(CO)4(thf) (L = thf, tetrahydrofuran)", "note": "ωB97M-V lies 0.33 eV outside the other functionals' range for this value, so the main value is unsure. In smaller compounds of transition metals where it did so, CCSD(T) usually lay towards the others.", "ωB97M-V": 6.79, "PBE0-D3(BJ)": 7.12, "r²SCAN-D4": 7.22, "B2GP-PLYP-D3(BJ)": 7.22}, {"member": "W(CO)4(SMe2) (L = SMe2, dimethyl sulfide)", "ωB97M-V": 6.94, "PBE0-D3(BJ)": 7.24, "r²SCAN-D4": 7.33, "B2GP-PLYP-D3(BJ)": 7.36}], "agreement": {"margin": 0.05, "all methods": {"on_each_member's_sign": {"agree": 16, "disagree": 0}, "on_each_pair's_order": {"agree": 100, "disagree": 2, "too_close_to_tell": 18}}, "PBE0-D3(BJ) against ωB97M-V": {"on_each_member's_sign": {"agree": 16, "disagree": 0}, "on_each_pair's_order": {"agree": 104, "disagree": 0, "too_close_to_tell": 16}, "mean_difference": 0.34, "mean_absolute_difference_as_percent_of_the_mean_size": 4.7, "mean_absolute_difference_in_changes_between_members_as_percent_of_their_mean_size": 16.0}, "r²SCAN-D4 against ωB97M-V": {"on_each_member's_sign": {"agree": 16, "disagree": 0}, "on_each_pair's_order": {"agree": 105, "disagree": 1, "too_close_to_tell": 14}, "mean_difference": 0.474, "mean_absolute_difference_as_percent_of_the_mean_size": 6.6, "mean_absolute_difference_in_changes_between_members_as_percent_of_their_mean_size": 22.2}, "B2GP-PLYP-D3(BJ) against ωB97M-V": {"on_each_member's_sign": {"agree": 16, "disagree": 0}, "on_each_pair's_order": {"agree": 102, "disagree": 2, "too_close_to_tell": 16}, "mean_difference": 0.425, "mean_absolute_difference_as_percent_of_the_mean_size": 5.9, "mean_absolute_difference_in_changes_between_members_as_percent_of_their_mean_size": 15.7}}}, {"quantity": "the adiabatic electron affinity, in eV", "methods_and_checks": ["Single points in PySCF, in a triple-zeta basis with diffuse functions (quadruple zeta for CCSD(T)), on ωB97X-D3(BJ) structures, with a shared spin–orbit shift and, unless the value is vertical, zero-point energy. A member may never have been made. Each ion has the lowest form that any start reached. Other isomers weren't searched for, and may lie lower. The check that follows covers only the members that are marked as within it. On 36 measured adiabatic electron affinities of transition metals' compounds (mostly oxides and carbonyls, with only two halides), ωB97M-V is off by a mean of 0.20 eV (9.8%), which passes the limit of 12% that was set beforehand, as do its trends."], "members": [{"member": "W(C2H4)(CO)4 (L = C2H4, ethylene)", "ωB97M-V": 1.6, "PBE0-D3(BJ)": 1.76, "r²SCAN-D4": 1.86, "B2GP-PLYP-D3(BJ)": 1.72}, {"member": "W(vtms)(CO)4 (L = vtms, vinyltrimethylsilane)", "note": "W(vtms)(CO)4 has 1 further W–H contact at a bonding distance (2.14 Å). W(vtms)(CO)4⁻ has 1 stretched or broken W–H bond (3.47 Å). So this value isn't comparable with an intact ion's.", "ωB97M-V": 1.5, "PBE0-D3(BJ)": 1.71, "r²SCAN-D4": 1.82, "B2GP-PLYP-D3(BJ)": 1.61}, {"member": "W(C2Me2)(CO)4 (L = C2Me2, 2-butyne)", "ωB97M-V": 0.84, "PBE0-D3(BJ)": 1.03, "r²SCAN-D4": 1.13, "B2GP-PLYP-D3(BJ)": 0.86}, {"member": "W(CO)5 (L = CO, carbonyl)", "note": "It's within the check.", "ωB97M-V": 2.07, "PBE0-D3(BJ)": 2.26, "r²SCAN-D4": 2.39, "B2GP-PLYP-D3(BJ)": 2.16}, {"member": "W(CO)4(N2) (L = N2, dinitrogen)", "ωB97M-V": 1.87, "PBE0-D3(BJ)": 2.11, "r²SCAN-D4": 2.27, "B2GP-PLYP-D3(BJ)": 2.0}, {"member": "W(CO)4(CNMe) (L = CNMe, methyl isocyanide)", "ωB97M-V": 1.59, "PBE0-D3(BJ)": 1.78, "r²SCAN-D4": 1.94, "B2GP-PLYP-D3(BJ)": 1.67}, {"member": "W(CO)4(PF3) (L = PF3, trifluorophosphine)", "ωB97M-V": 2.24, "PBE0-D3(BJ)": 2.36, "r²SCAN-D4": 2.46, "B2GP-PLYP-D3(BJ)": 2.29}, {"member": "W(CO)4(PH3) (L = PH3, phosphine)", "ωB97M-V": 1.69, "PBE0-D3(BJ)": 1.83, "r²SCAN-D4": 1.95, "B2GP-PLYP-D3(BJ)": 1.73}, {"member": "W(CO)4(PMe3) (L = PMe3, trimethylphosphine)", "ωB97M-V": 1.52, "PBE0-D3(BJ)": 1.64, "r²SCAN-D4": 1.76, "B2GP-PLYP-D3(BJ)": 1.56}, {"member": "W(CO)4(NH3) (L = NH3, ammine)", "ωB97M-V": 1.16, "PBE0-D3(BJ)": 1.32, "r²SCAN-D4": 1.45, "B2GP-PLYP-D3(BJ)": 1.23}, {"member": "W(CO)4(NMe3) (L = NMe3, trimethylamine)", "ωB97M-V": 1.14, "PBE0-D3(BJ)": 1.29, "r²SCAN-D4": 1.42, "B2GP-PLYP-D3(BJ)": 1.17}, {"member": "W(CO)4(py) (L = py, pyridine)", "ωB97M-V": 1.5, "PBE0-D3(BJ)": 1.69, "r²SCAN-D4": 1.82, "B2GP-PLYP-D3(BJ)": 1.48}, {"member": "W(CO)4(NCMe) (L = NCMe, acetonitrile)", "note": "W(CO)4(NCMe) has 1 further W–C contact at a bonding distance (2.12 Å). W(CO)4(NCMe)⁻ has 1 stretched or broken W–N bond (3.37 Å), 1 stretched or broken C–C bond (3.30 Å) and 1 new W–C contact at a bonding distance (2.28 Å). So this value isn't comparable with an intact ion's. That form came from a start with a ligand already split, which anions with most other ligands didn't have.", "ωB97M-V": 2.08, "PBE0-D3(BJ)": 1.83, "r²SCAN-D4": 1.9, "B2GP-PLYP-D3(BJ)": 1.95}, {"member": "W(CO)4(OH2) (L = OH2, aqua)", "ωB97M-V": 1.19, "PBE0-D3(BJ)": 1.37, "r²SCAN-D4": 1.51, "B2GP-PLYP-D3(BJ)": 1.24}, {"member": "W(CO)4(thf) (L = thf, tetrahydrofuran)", "ωB97M-V": 0.99, "PBE0-D3(BJ)": 1.15, "r²SCAN-D4": 1.28, "B2GP-PLYP-D3(BJ)": 1.03}, {"member": "W(CO)4(SMe2) (L = SMe2, dimethyl sulfide)", "note": "W(CO)4(SMe2)⁻ has 1 stretched or broken C–S bond (3.53 Å) and 1 new W–C contact at a bonding distance (2.30 Å). So this value isn't comparable with an intact ion's. That form came from a start with a ligand already split, which anions with most other ligands didn't have.", "ωB97M-V": 2.19, "PBE0-D3(BJ)": 2.06, "r²SCAN-D4": 2.2, "B2GP-PLYP-D3(BJ)": 2.04}], "agreement": {"margin": 0.05, "all methods": {"on_each_member's_sign": {"agree": 16, "disagree": 0}, "on_each_pair's_order": {"agree": 101, "disagree": 4, "too_close_to_tell": 15}}, "PBE0-D3(BJ) against ωB97M-V": {"on_each_member's_sign": {"agree": 16, "disagree": 0}, "on_each_pair's_order": {"agree": 104, "disagree": 2, "too_close_to_tell": 14}, "mean_difference": 0.126, "mean_absolute_difference_as_percent_of_the_mean_size": 11.0, "mean_absolute_difference_in_changes_between_members_as_percent_of_their_mean_size": 22.5}, "r²SCAN-D4 against ωB97M-V": {"on_each_member's_sign": {"agree": 16, "disagree": 0}, "on_each_pair's_order": {"agree": 102, "disagree": 3, "too_close_to_tell": 15}, "mean_difference": 0.249, "mean_absolute_difference_as_percent_of_the_mean_size": 17.3, "mean_absolute_difference_in_changes_between_members_as_percent_of_their_mean_size": 25.6}, "B2GP-PLYP-D3(BJ) against ωB97M-V": {"on_each_member's_sign": {"agree": 16, "disagree": 0}, "on_each_pair's_order": {"agree": 107, "disagree": 1, "too_close_to_tell": 12}, "mean_difference": 0.0356, "mean_absolute_difference_as_percent_of_the_mean_size": 4.6, "mean_absolute_difference_in_changes_between_members_as_percent_of_their_mean_size": 16.4}}}, {"quantity": "the peak of the total cross section for ionisation by electrons, in Å²", "methods_and_checks": ["The binary-encounter-Bethe (BEB) model, on PySCF's Hartree–Fock orbitals with its threshold moved to DFT's ionisation energy, or on G₀W₀'s levels from ωB97X-D3(BJ). Both have core potentials beyond Ne. On 1 measured peak cross section of a transition metal's compound, BEB on Hartree–Fock's levels is off by 0.30 Å² (2.0%), but that is too few to judge."], "members": [{"member": "W(C2H4)(CO)4 (L = C2H4, ethylene)", "BEB on Hartree–Fock's levels": 20.4, "BEB on G₀W₀'s levels": 23.9}, {"member": "W(vtms)(CO)4 (L = vtms, vinyltrimethylsilane)", "note": "W(vtms)(CO)4 has 1 further W–H contact at a bonding distance (2.14 Å).", "BEB on Hartree–Fock's levels": 31.5, "BEB on G₀W₀'s levels": 36.9}, {"member": "W(C2Me2)(CO)4 (L = C2Me2, 2-butyne)", "BEB on Hartree–Fock's levels": 24.4, "BEB on G₀W₀'s levels": 28.6}, {"member": "W(CO)5 (L = CO, carbonyl)", "BEB on Hartree–Fock's levels": 18.5, "BEB on G₀W₀'s levels": 21.2}, {"member": "W(CO)4(N2) (L = N2, dinitrogen)", "BEB on Hartree–Fock's levels": 18.6, "BEB on G₀W₀'s levels": 21.5}, {"member": "W(CO)4(CNMe) (L = CNMe, methyl isocyanide)", "BEB on Hartree–Fock's levels": 22.7, "BEB on G₀W₀'s levels": 26.2}, {"member": "W(CO)4(PF3) (L = PF3, trifluorophosphine)", "BEB on Hartree–Fock's levels": 20.1, "BEB on G₀W₀'s levels": 23.9}, {"member": "W(CO)4(PH3) (L = PH3, phosphine)", "BEB on Hartree–Fock's levels": 20.8, "BEB on G₀W₀'s levels": 23.9}, {"member": "W(CO)4(PMe3) (L = PMe3, trimethylphosphine)", "BEB on Hartree–Fock's levels": 28.2, "BEB on G₀W₀'s levels": 32.6}, {"member": "W(CO)4(NH3) (L = NH3, ammine)", "BEB on Hartree–Fock's levels": 19.5, "BEB on G₀W₀'s levels": 22.9}, {"member": "W(CO)4(NMe3) (L = NMe3, trimethylamine)", "BEB on Hartree–Fock's levels": 26.1, "BEB on G₀W₀'s levels": 30.5}, {"member": "W(CO)4(py) (L = py, pyridine)", "BEB on Hartree–Fock's levels": 27.7, "BEB on G₀W₀'s levels": 32.4}, {"member": "W(CO)4(NCMe) (L = NCMe, acetonitrile)", "note": "W(CO)4(NCMe) has 1 further W–C contact at a bonding distance (2.12 Å).", "BEB on Hartree–Fock's levels": 20.9, "BEB on G₀W₀'s levels": 24.6}, {"member": "W(CO)4(OH2) (L = OH2, aqua)", "BEB on Hartree–Fock's levels": 18.9, "BEB on G₀W₀'s levels": 22.1}, {"member": "W(CO)4(thf) (L = thf, tetrahydrofuran)", "BEB on Hartree–Fock's levels": 26.9, "BEB on G₀W₀'s levels": 31.6}, {"member": "W(CO)4(SMe2) (L = SMe2, dimethyl sulfide)", "BEB on Hartree–Fock's levels": 25.0, "BEB on G₀W₀'s levels": 29.3}], "agreement": {"BEB on G₀W₀'s levels against BEB on Hartree–Fock's levels": {"on_each_member's_sign": {"agree": 16, "disagree": 0}, "on_each_pair's_order": {"agree": 117, "disagree": 0, "too_close_to_tell": 3}, "mean_difference": 3.87, "mean_absolute_difference_as_percent_of_the_mean_size": 16.7, "mean_absolute_difference_in_changes_between_members_as_percent_of_their_mean_size": 18.8}}}, {"quantity": "the mean static electronic polarisability, in Å³", "methods_and_checks": ["ωB97M-V without its VV10 term, in PySCF, with all electrons in x2c-TZVPPall and diffuse functions. The polarisability is the electronic part alone, from the dipole in small static fields. The check that follows covers only the members that are marked as within it. On 16 measured polarisabilities (of hydrides, halides, three metallocenes and OsO4), ωB97M-V is off by a mean of 0.31 Å³ (3.6%), which passes the limit of 6% that was set beforehand, as do its trends."], "members": [{"member": "W(C2H4)(CO)4 (L = C2H4, ethylene)", "ωB97M-V": 20.6}, {"member": "W(vtms)(CO)4 (L = vtms, vinyltrimethylsilane)", "note": "W(vtms)(CO)4 has 1 further W–H contact at a bonding distance (2.14 Å).", "ωB97M-V": 29.2}, {"member": "W(C2Me2)(CO)4 (L = C2Me2, 2-butyne)", "ωB97M-V": 23.7}, {"member": "W(CO)5 (L = CO, carbonyl)", "ωB97M-V": 19.6}, {"member": "W(CO)4(N2) (L = N2, dinitrogen)", "ωB97M-V": 19.8}, {"member": "W(CO)4(CNMe) (L = CNMe, methyl isocyanide)", "ωB97M-V": 23.5}, {"member": "W(CO)4(PF3) (L = PF3, trifluorophosphine)", "ωB97M-V": 20.6}, {"member": "W(CO)4(PH3) (L = PH3, phosphine)", "ωB97M-V": 21.5}, {"member": "W(CO)4(PMe3) (L = PMe3, trimethylphosphine)", "ωB97M-V": 26.6}, {"member": "W(CO)4(NH3) (L = NH3, ammine)", "ωB97M-V": 18.7}, {"member": "W(CO)4(NMe3) (L = NMe3, trimethylamine)", "ωB97M-V": 23.5}, {"member": "W(CO)4(py) (L = py, pyridine)", "ωB97M-V": 26.9}, {"member": "W(CO)4(NCMe) (L = NCMe, acetonitrile)", "note": "W(CO)4(NCMe) has 1 further W–C contact at a bonding distance (2.12 Å).", "ωB97M-V": 21.4}, {"member": "W(CO)4(OH2) (L = OH2, aqua)", "ωB97M-V": 18.0}, {"member": "W(CO)4(thf) (L = thf, tetrahydrofuran)", "ωB97M-V": 24.3}, {"member": "W(CO)4(SMe2) (L = SMe2, dimethyl sulfide)", "ωB97M-V": 24.2}]}]}